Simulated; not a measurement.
{"formula": "Ti6CoSn2", "space_group": "P-62m", "property": "altermagnetism and spin splitting", "method": {"name": "r²SCAN", "program": "dft", "known_error": "Its classing of a given order agreed with a second analysis for all 137 antiferromagnets in our tests, so it is as sure as the calculated order and structure."}, "notes": ["The values leave out spin–orbit coupling.", "The remaining notes are on the crystal's structure and ground state.", "r²SCAN puts the magnetic metals Cr, Fe and Co too low in energy beside many of their compounds, so one that has been made can seem unstable, most of all where that element is among its competing phases.", "r²SCAN can give a metal moments that are too large, or that the real one lacks, and can choose the wrong order."], "structure": {"cell": {"a": 7.526, "c": 3.211}, "sites": [["Ti", "3f", 0.3809, 0, 0], ["Ti", "3g", 0.7609, 0, 0.5], ["Co", "1a", 0, 0, 0], ["Sn", "2d", "1/3", "2/3", 0.5]], "relaxed_in": "r²SCAN", "starting_structure": "a calculated one from the Open Quantum Materials Database"}, "values": {"is_altermagnet": false, "largest_spin_moment_within_a_sphere_μB": 0.85}, "ground_state": {"method": "r²SCAN", "program": "dft", "energy_above_hull_meV_per_atom": 36, "magnetic_order": "antiferromagnetic"}, "notes_on_the_results": {"notes": ["In the calculated order, spins are opposed in all of the Ti1–Ti1 pairs at 3.21 Å and in 2/3 at 4.07 Å. An element's sites are numbered as they come in the structure. The real crystal's pattern can be another.", "It isn't an altermagnet, since a translation takes one spin's atoms to the other's, which makes the two spins' bands the same at every k-point. None of the orders that were searched is one."]}}